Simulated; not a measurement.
{"formula": "BaBi(BF4)F6", "space_group": "Pnma", "property": "relaxed structure and formation energy", "method": {"name": "r²SCAN", "program": "dft", "known_error": "On oxides and halides in our tests, it missed measured formation enthalpies by 0.07 eV per atom and volumes by 1% on average. Its competing phases and elements may have used any of our builds. Put on one zero, their energies agreed within 0.13 meV per atom in nine of ten, but about one magnetic run in fifty ended in another state."}, "notes": ["The values with spin–orbit coupling rest on a further run, with no atom moved. All the others leave it out. In our tests on four compounds of Pb, formation energies lay 0.12 eV per atom below measured enthalpies on average without the coupling, and 0.03 below with it.", "Without spin–orbit coupling, which lowers free atoms of Tl, Pb, Bi and Po, the cohesive energy is too high.", "A label such as F1 counts that element's sites, in the structure's order.", "The formation energy is relative to bcc Ba, rhombohedral Bi, α-rhombohedral B and F₂ molecules.", "Our list of phases has no other structure of this formula, so none was compared.", "The gap of a halide in r²SCAN is typically 25 to 35% too narrow, by our tests."], "structure": {"cell": {"a": 10.812, "b": 6.785, "c": 11.75}, "sites": [["Ba", "4c", 0.2198, 0.25, 0.0932], ["Bi", "4c", 0.4992, 0.25, 0.7889], ["B", "4c", 0.3446, 0.25, 0.4199], ["F", "4c", 0.104, 0.25, 0.8504], ["F", "4c", 0.3011, 0.25, 0.308], ["F", "4c", 0.3964, 0.25, 0.9311], ["F", "4c", 0.4745, 0.25, 0.4193], ["F", "8d", 0.1036, 0.0379, 0.6416], ["F", "8d", 0.1122, 0.5429, 0.2231], ["F", "8d", 0.1979, 0.5821, 0.9765]], "relaxed_in": "r²SCAN", "before_relaxation": {"source": "a guess, made by putting other elements into another crystal's structure, and relaxing or resizing it with learned potentials", "space_group": "Pnma", "cell": {"a": 10.991, "b": 6.649, "c": 12.218}, "sites": [["Ba", "4c", 0.2218, 0.25, 0.1042], ["Bi", "4c", 0.4902, 0.25, 0.798], ["B", "4c", 0.3543, 0.25, 0.4228], ["F", "4c", 0.0924, 0.25, 0.8354], ["F", "4c", 0.3104, 0.25, 0.3153], ["F", "4c", 0.386, 0.25, 0.933], ["F", "4c", 0.4823, 0.25, 0.4199], ["F", "8d", 0.0958, 0.0374, 0.6334], ["F", "8d", 0.1187, 0.5361, 0.2346], ["F", "8d", 0.1866, 0.5783, 0.9785]]}}, "values": {"formation_energy_eV_per_atom": -2.934, "energy_above_hull_meV_per_atom": 0, "cohesive_energy_eV_per_atom": 4.42, "band_gap_eV": 3.45, "gap_is_direct": true, "least_direct_gap_eV": 3.45, "density_g_per_cm3": 4.22, "volume_Å3_per_atom": 16.58, "magnetic_order": "none", "formation_energy_with_spin_orbit_eV_per_atom": -2.894, "band_gap_with_spin_orbit_eV": 3.48, "least_direct_gap_with_spin_orbit_eV": 3.48, "dimensions_of_bonding": 3, "is_polar": false, "nearest_neighbours_Å": {"B–F": 1.4, "Bi–F": 1.99, "Ba–F": 2.65}, "neighbours": {"Ba": "10 F at 2.65 to 3.11 Å", "Bi": "6 F (1 at 1.99, 2 at 2.00 and 3 at 2.01 Å) [BiF₆ octahedron]", "B": "4 F at 1.40 Å", "F1 and F5": "1 Bi at 1.99 to 2.00 Å and 1 Ba at 2.79 to 3.11 Å", "F2, F4 and F7": "1 B at 1.40 Å and 1 Ba at 2.65 to 2.67 Å", "F3 and F6": "1 Bi at 2.01 Å and 1 Ba at 2.70 to 2.76 Å"}, "lowest_mixture_of_other_formulas": [{"formula": "BaBi2F12", "space_group": "P-1", "share_of_atoms": 0.577, "formation_energy_eV_per_atom": -2.491, "structure_is_by_analogy": true}, {"formula": "Ba(BF4)2", "space_group": "C2/m", "share_of_atoms": 0.423, "formation_energy_eV_per_atom": -3.502, "structure_is_from": "the Materials Project"}], "energy_above_that_mixture_meV_per_atom": -16}, "notes_on_the_results": {"notes": ["DFT reaches this structure both by itself and after a learned potential has taken the relaxation's first steps. No distortion of lower symmetry was looked for, except any that an order of spins or orbitals brings, so the crystal may be unstable against one.", "The hull is built from a list of measured and predicted phases of these elements, in the same method. Most of those were relaxed by a learned potential and then loosely by DFT, which in a few left the potential's cell as it was. Where a further search of such a phase's structure and magnetic order ended lower and lowers the hull, that result counts.", "Through its 10 F, Ba shares corners with 6 Bi and 4 B. Through its 6 F, Bi shares corners with 6 Ba. Through its 4 F, B shares corners with 4 Ba.", "The relaxed crystal is itself among the listed phases, one built by analogy with a form of BaBAsF₁₀.", "No moments survive from a start with parallel spins.", "The band gap is direct, at Γ."]}, "run_times": {"relaxation_and_ground_state": ["The learned potential PET-MAD, first guess at the structure, which DFT may not use (52 atoms): 25 s on 4 vCPUs (AMD EPYC).", "r²SCAN single point, 3 runs (52 atoms): from 10 s to 14 s (both of those: 12 k-points, spin-polarised) on 16 vCPUs (AMD EPYC), summing to 36 s.", "r²SCAN single point (52 atoms, 12 k-points): 34 s on 4 vCPUs (Intel Xeon).", "r²SCAN relaxation, 2 runs (52 atoms, 12 k-points, 6 steps): 15 to 17 s each on 16 vCPUs (AMD EPYC).", "r²SCAN single point with band energies, 2 runs (52 atoms, 12 k-points): 10 s (bands at 4 k-points) and 21 s (bands at 39 k-points) on 16 vCPUs (AMD EPYC).", "r²SCAN+SOC single point with band energies (52 atoms, 12 k-points, bands at 11 k-points): 37 s on 16 vCPUs (AMD EPYC).", "Together these used 40 vCPU-minutes."]}}